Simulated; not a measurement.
{"formula": "Li2ZnSnSe4", "space_group": "Pc", "property": "point defect", "of": {"defect": "Al on Sn's site"}, "method": {"name": "HSE06 supercell at one k-point, with the atoms held where r²SCAN left them after a search in PBEsol, and corrected for its size", "program": "VASP 6.6.1, with our DFT code for the band gap and the permittivities, and pydefect 0.10.1 for the correction", "known_error": "Only two deep acceptors' levels were checked, which were 0.06 and 0.13 eV deeper than measured; it binds localised holes less deeply than our study in r²SCAN, by up to 2 eV in the widest gaps."}, "notes": ["Charges from +1 to −1 were calculated, in a supercell of 48 atoms whose images lie 9.8 Å apart. There, at one mean-value k-point, away from Γ, VASP relaxed nine defect structures with PBEsol, and then, with r²SCAN, the best at each charge that the defect held. A relaxation stops, often at its first step in the second functional, once it is predicted to gain under 4 meV more in the first or 8 meV in the second, and that gain is counted. One that runs out of steps may have up to 50 meV left. The size correction (after Kumagai and Oba) uses a static permittivity of 7.5 to 8.3 by axis.", "This Al has no valence electron left to give once the defect's charge is −1, so at +1 the further holes are on the host's atoms. Only the nearest neighbours are listed, so longer bonds may be left out.", "The remaining notes are on the crystal's structure and ground state.", "The gap in r²SCAN is typically 20 to 30% too narrow, by our tests."], "caution": "Some of these results are doubtful; see the notes after them.", "values": {"host_band_gap_eV": 2.57, "stable_charges": null, "transition_levels": [{"charges": "+1/-1", "above_valence_band_eV": null, "below_conduction_band_eV": null}]}, "structure": {"cell": {"a": 6.732, "b": 7.068, "c": 10.738, "beta": 128.78}, "sites": [["Li", "2a", 0, 0.1598, 0], ["Li", "2a", 0.2534, 0.335, 0.755], ["Zn", "2a", 0.7475, 0.3249, 0.2509], ["Sn", "2a", 0.4995, 0.1729, 0.5028], ["Se", "2a", 0.1166, 0.1822, 0.4982], ["Se", "2a", 0.382, 0.3277, 0.2515], ["Se", "2a", 0.6275, 0.1673, 0.0086], ["Se", "2a", 0.8689, 0.3455, 0.7507]], "relaxed_in": "r²SCAN", "starting_structure": "a measured one from the Crystallography Open Database"}, "ground_state": {"method": "r²SCAN", "program": "our DFT code", "energy_above_hull_meV_per_atom": 0, "magnetic_order": "none"}, "notes_on_the_results": {"notes": ["VASP then ran HSE06 on four of the defect's structures and on the perfect cell, with the atoms held. Those are the states that were stable in r²SCAN or might become so, and the hybrid hasn't tested any other charge. The valence-band top is the perfect cell's highest level, moved by r²SCAN's step from its k-point to the true top, and the gap of 2.6 eV is HSE06's by our DFT code. These values leave out spin–orbit coupling, which narrows the ground state's gap by 0.10 eV.", "As the Fermi level rises through the gap, the defect's charge seems to go from +1 to −1. (+1/−1) isn't settled: at a charge of 0, the study in r²SCAN, with self-interaction taken out, traps its hole, and the hybrid binds it less than that study does, and by under 0.6 eV if at all, on a structure from that study. Whatever that state's energy, the charges +1 and −1 cross 0.56 eV above the valence-band top and 2.01 eV below the conduction-band bottom, so the acceptor level is at least that deep. The charge of +1 may not be stable at all, since the state at a charge of 0 may lie lower.", "Counting from the valence-band top, the study from r²SCAN's energies, in the same gap, has (+1/0) unsettled at 0.24 eV; (0/−1) at 0.60 eV. That study's energy at a charge of 0 isn't plain r²SCAN's, whose self-interaction tends to spread a carrier. The trapped hole's energy is taken from its orbital, as calculated in the same structure without that carrier.", "At a charge of −1, it has 4 Se at 2.40 Å, where Sn had 4 Se at 2.54 Å. At a charge of +1, it has 4 Se at 2.31 to 2.49 Å, where Sn had 4 Se at 2.54 Å, and lies 0.4 Å off the site, and one Se atom has moved 1.1 Å off its site, and two Se have formed a bond of 2.44 Å.", "With self-interaction taken out, the study in r²SCAN traps a hole 0.60 eV from the valence-band top, at a charge of 0. Methods can differ by half an eV or more on such a carrier, even on one structure.", "These further numbers aren't settled. A state at a charge of 0 isn't counted, since a carrier is bound less than in r²SCAN with its self-interaction taken out. If it is counted, then by HSE06's own states, at +1, 0 and −1, the metastable (0/−1) lies 0.28 eV above the valence-band top.", "HSE06 often makes so wide a gap too narrow, by a few tenths of an eV or, in the widest, by over 2 eV, so levels may lie further from one edge or both than is given, and one just inside the true gap may be missed."]}, "run_times": {"this_property": ["Our DFT code, r²SCAN single point (16 atoms, 36 k-points): 26 s on 4 vCPUs (Intel Xeon).", "Our DFT code, HSE06 single point with band energies (16 atoms, 36 k-points, bands at 3 k-points): 4.6 min on 16 vCPUs (Intel Xeon).", "Our DFT code, r²SCAN single point with band energies (16 atoms, 54 k-points, bands at 4 k-points): 28 s on 4 vCPUs (Intel Xeon).", "Our DFT code, r²SCAN DFPT Γ-point phonons, permittivity and Born charges with their ground state (16 atoms, 36 k-points, further k-points of its own for the field's response): 2.0 min on 16 vCPUs (AMD EPYC).", "pydefect, finite-size charge corrections, 16 runs: 2 to 3 s each on 4 vCPUs, summing to 34 s.", "Its runs, timed or not, include those on the perfect crystal, and the semilocal search for the defect's structures."]}}